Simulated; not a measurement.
{"formula": "Zn2SiO4", "space_group": "I-42m", "property": "Seebeck coefficient against doping and temperature", "of": {"carriers": "electrons"}, "method": {"name": "Boltzmann equation at a constant relaxation time, on HSE06's bands with spin–orbit coupling, as our own script fitted them to its levels and r²SCAN's", "program": "The DFT code and BoltzTraP2 26.3.1", "known_error": "In our only tests with gaps over 1 eV in r²SCAN, on three oxides and TiCoSb, whose gaps reach 2.2 eV, it fell short of all 14 measured coefficients, typically by a third."}, "notes": ["BoltzTraP2 interpolated the bands from 129 k-points that symmetry leaves distinct, and misses further points near the edges by about 1 meV.", "Each mass is that of one parabolic band with as many electrons and the same conductivity or Seebeck coefficient.", "The values without an axis are for grains of all orientations side by side.", "While one sign of carrier conducts, the coefficient depends on how the relaxation time changes with energy, and not on its length. The second set of values has scattering in proportion to the density of states, which in doped crystals missed measurements by more, nearly always falling short, and sometimes had the wrong sign.", "The highest power factor is sought among the dopings of 10¹⁷ to 10²¹ per cm³ that give the coefficient the carriers' own sign, and leave the Fermi level within 0.5 eV of the gap.", "Doping only moves the Fermi level in the static crystal's bands, which is crude at 10²¹ per cm³. Phonon drag and polarons are left out, and whether the crystal can be so doped or so heated isn't calculated.", "The remaining notes are on the crystal's structure and ground state.", "The gap in r²SCAN is typically 20 to 30% too narrow, by our tests."], "caution": "Some of these results are doubtful; see the notes after them.", "values": {"net_doping_per_cm3": [1e+18, 1e+19, 1e+20, 1e+21], "seebeck_coefficient_microvolt_per_K": {"300 K": [-369, -182, -53, null], "600 K": [-459, -265, -101, null], "900 K": [-513, -317, -139, null]}, "seebeck_coefficient_with_scattering_by_density_of_states_microvolt_per_K": {"300 K": [-320, -141, -34, null], "600 K": [-411, -219, -68, null], "900 K": [-463, -268, -99, null]}, "seebeck_coefficient_by_axis_microvolt_per_K": {"a": {"300 K": [-369, -182, -53, null], "600 K": [-459, -265, -101, null], "900 K": [-513, -317, -139, null]}, "c": {"300 K": [-368, -182, -53, null], "600 K": [-459, -265, -100, null], "900 K": [-512, -316, -138, null]}}, "conductivity_over_relaxation_time_1e18_per_ohm_m_s": {"300 K": [0.073, 0.72, 6.9, null], "600 K": [0.071, 0.71, 6.8, null], "900 K": [0.069, 0.69, 6.7, null]}, "conductivity_over_relaxation_time_by_axis_1e18_per_ohm_m_s": {"a": {"300 K": [0.073, 0.72, 6.9, null], "600 K": [0.071, 0.71, 6.8, null], "900 K": [0.069, 0.69, 6.7, null]}, "c": {"300 K": [0.074, 0.73, 6.9, null], "600 K": [0.071, 0.71, 6.8, null], "900 K": [0.07, 0.69, 6.7, null]}}, "fermi_level_above_the_conduction_band_bottom_eV": {"300 K": [-0.04, 0.03, 0.2, null], "600 K": [-0.15, -0.02, 0.19, null], "900 K": [-0.27, -0.08, 0.17, null]}, "conductivity_mass_in_electron_masses": {"300 K": [0.39, 0.39, 0.41, null], "600 K": [0.4, 0.4, 0.41, null], "900 K": [0.41, 0.41, 0.42, null]}, "seebeck_mass_in_electron_masses": {"300 K": [0.38, 0.38, 0.39, null], "600 K": [0.38, 0.38, 0.39, null], "900 K": [0.39, 0.39, 0.39, null]}, "highest_power_factor_over_relaxation_time_1e10_W_per_m_K2_s": {"300 K": 2.6, "600 K": 7.1, "900 K": 13}, "doping_at_that_power_factor_per_cm3": {"300 K": 2e+19, "600 K": 6e+19, "900 K": 1e+20}, "seebeck_coefficient_at_that_power_factor_microvolt_per_K": {"300 K": -129, "600 K": -133, "900 K": -134}, "gap_of_these_bands_eV": 4.62}, "structure": {"cell": {"a": 4.727, "c": 7.692}, "sites": [["Zn", "4d", 0, 0.5, 0.25], ["Si", "2a", 0, 0, 0], ["O", "8i", 0.2, 0.2, 0.1215]], "relaxed_in": "r²SCAN", "starting_structure": "a calculated one from the Alexandria database"}, "ground_state": {"method": "r²SCAN", "program": "dft", "energy_above_hull_meV_per_atom": 30, "magnetic_order": "none"}, "notes_on_the_results": {"notes": ["The bands are r²SCAN's, corrected by a fit to HSE06's own levels at 60 k-points. Near the edges the fit misses a point that is left out of it by about 1 meV, on average.", "The bands have a gap of 4.62 eV, against a gap of 3.29 eV in r²SCAN with spin–orbit coupling.", "Within 0.3 eV of their bottom, the conduction bands have minima at Γ (one valley).", "A null Seebeck coefficient at one doping is where the Fermi level would lie over 0.5 eV beyond the gap, which wasn't calculated.", "The remaining notes are on the crystal's structure and ground state.", "The crystal lies 30 meV per atom above another structure of this formula, a measured one (COD 9007627) in space group R-3."]}, "run_times": {"this_property": ["r²SCAN+SOC single point with band energies, 2 runs (7 atoms, 5×5×5 k-mesh): 11 s (bands at 50 k-points) and 16 s (bands at 107 k-points) on 16 vCPUs (Intel Xeon).", "r²SCAN+SOC single point with band energies, 3 runs (7 atoms, 5×5×5 k-mesh): from 11 s (bands at 6 k-points) to 16 s (bands at 16 k-points) on 4 vCPUs (Intel Xeon), summing to 41 s.", "Gaussian-process model of a hybrid's correction to the bands, 3 runs: 1 to 2 s each on 4 vCPUs (AMD EPYC), summing to 4 s.", "HSE06+SOC single point with band energies, 2 runs (7 atoms, 75 k-points, light settings): 24 s (bands at 20 k-points) and 94 s (bands at 28 k-points) on 16 vCPUs.", "BoltzTraP2, band interpolation and Boltzmann transport (7 atoms, 10 bands, 129 irreducible k-points): 9 s on 4 vCPUs (AMD EPYC).", "BoltzTraP2, band interpolation and search for valleys (7 atoms, 10 bands, 129 irreducible k-points): 4 s on 4 vCPUs (AMD EPYC).", "Together these used 43 vCPU-minutes."]}}